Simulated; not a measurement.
{"formula": "Pb5Zr4TiO15", "space_group": "Cm", "property": "point defect", "of": {"defect": "Bi on Pb's site", "site": ["Pb", "2a", -0.0017, 0, 0.408]}, "method": {"name": "HSE06 supercell at one k-point, with the atoms held where r²SCAN left them after a search in PBEsol, and corrected for its size", "program": "VASP 6.6.1, with our DFT code for the band gap and the permittivities, and pydefect 0.10.1 for the correction", "known_error": "Twenty donors' levels were 0.13 eV from measured ones on average, but the eight deeper than 0.1 eV were 0.3 off and the worst 1.2."}, "notes": ["Spin–orbit coupling is left out, and could move a level in the 6p shell of Bi by half an eV or more, though hardly one in its 6s shell.", "Only the nearest neighbours are listed, so longer bonds may be left out.", "In such a compound of Pb and Ti, HSE06's gap may be too wide as well as too narrow, and the levels' depths err with it.", "The remaining notes are on the crystal's structure and ground state.", "In a wide-gap oxide of Ti, V, Nb, Ta, Mo or W, the gap in r²SCAN is typically 0 to 15% below the measured edge of absorption, by our tests.", "With spin–orbit coupling a gap in r²SCAN is usually too narrow, so it needn't be nearer the real one than the gap without."], "caution": "Some of these results are doubtful; see the notes after them.", "structure": {"cell": {"a": 5.959, "b": 5.865, "c": 20.567, "beta": 90.74}, "sites": [["Pb", "2a", 0, 0, 0], ["Pb", "2a", 0.0004, 0, 0.204], ["Pb", "2a", -0.0019, 0, 0.7963], ["Pb", "2a", -0.0017, 0, 0.408], ["Pb", "2a", 0.9945, 0, 0.5936], ["Zr", "2a", 0.4425, 0, 0.704], ["Zr", "2a", 0.4457, 0, 0.315], ["Zr", "2a", 0.4443, 0, 0.9077], ["Zr", "2a", 0.4455, 0, 0.1115], ["Ti", "2a", 0.468, 0, 0.5099], ["O", "2a", 0.3956, 0, 0.6049], ["O", "2a", 0.4003, 0, 0.0126], ["O", "2a", 0.4, 0, 0.421], ["O", "2a", 0.3993, 0, 0.8088], ["O", "2a", 0.402, 0, 0.2165], ["O", "4b", 0.1554, 0.2525, 0.5147], ["O", "4b", 0.1613, 0.2368, 0.7122], ["O", "4b", 0.1637, 0.2364, 0.1196], ["O", "4b", 0.1655, 0.2375, 0.3231], ["O", "4b", 0.1624, 0.2363, 0.9157]], "relaxed_in": "r²SCAN", "starting_structure": "a calculated one from the Materials Project"}, "values": {"host_band_gap_eV": 3.99, "stable_charges": null, "transition_levels": [{"charges": "+1/0", "above_valence_band_eV": null, "below_conduction_band_eV": null}, {"charges": "0/-3", "above_valence_band_eV": null, "below_conduction_band_eV": null}]}, "ground_state": {"method": "r²SCAN", "program": "our DFT code", "energy_above_hull_meV_per_atom": 34, "magnetic_order": "none"}, "notes_on_the_results": {"notes": ["Charges from +1 to −3 were calculated, in a supercell of 125 atoms whose images lie 9.3 Å apart. There, at one mean-value k-point, away from Γ, VASP relaxed 21 defect structures with PBEsol, and then, with r²SCAN, the best at each charge that the defect held. A relaxation stops, often at its first step in the second functional, once it is predicted to gain under 4 meV more in the first or 8 meV in the second, and that gain is counted. One that runs out of steps may have up to 50 meV left. The size correction (after Kumagai and Oba) uses a static permittivity of 22 to 62 by axis. Of three sites it is on the one that is lowest at a charge of +1, by 0.25 and 0.31 eV in PBEsol. Its other charges were started only there, and on another site its levels may differ. Of the five sites that Pb has, only three were calculated.", "VASP then ran HSE06 on six of the defect's structures and on the perfect cell, with the atoms held. Those are the states that were stable in r²SCAN or might become so, and the hybrid hasn't tested any other charge. The valence-band top is the perfect cell's highest level, moved by r²SCAN's step from its k-point to the true top, and the gap of 4.0 eV is HSE06's by our DFT code. These values leave out spin–orbit coupling, which narrows the ground state's gap by 0.20 eV.", "The study in r²SCAN has these doubts. An electron traps itself beside it by 0.84 eV, and in the perfect crystal by 0.76 eV, so the defect hardly binds it, and the energy and levels at a charge of 0 aren't counted. The hybrid ran only on its structures, so a level beside a charge of 0 isn't settled here either.", "As the Fermi level rises through the gap, the defect's charge seems to go from +1 to 0, then −3. (+1/0) isn't settled, and came out 3.28 eV above the valence-band top and 0.72 eV below the conduction-band bottom. (0/−3) isn't settled, and came out 3.62 eV above the valence-band top and 0.37 eV below the conduction-band bottom. It takes more than one electron at once (negative U), and there the charge −1 lies 0.40 eV higher and −2 lies 0.49 eV higher.", "Counting from the valence-band top, the study from r²SCAN's energies, in the same gap, has (+1/0) at 3.15 eV; (0/−3) unsettled at 3.57 eV. That study's energy at a charge of 0 isn't plain r²SCAN's, whose self-interaction tends to spread a carrier. The trapped electron's energy is taken from its orbital, as calculated in the same structure without that carrier. Not all of that study's levels are settled.", "At a charge of +1, it has 5 O at 2.18 to 2.52 Å, where Pb had 5 O at 2.41 to 2.80 Å. At a charge of 0, with one unpaired electron and 89% of the atoms' spin on one Ti, it has 5 O at 2.19 to 2.52 Å, where Pb had 5 O at 2.41 to 2.80 Å, and lies 0.3 Å off the site. At a charge of −3, it has 3 O at 2.50 to 2.98 Å and 1 Ti at 2.94 Å, where Pb had 5 O at 2.41 to 2.80 Å (of which 5 O are now 3.14 to 3.38 Å away), and lies 0.6 Å off the site.", "At a charge of 0, HSE06 leaves a force of 0.7 eV/Å, net of any in the perfect cell, on an atom, so that state might gain up to some tenths of an eV by relaxing. With self-interaction taken out, the study in r²SCAN traps an electron 0.85 eV from the conduction-band bottom, at a charge of 0. Methods can differ by half an eV or more on such a carrier, even on one structure."]}, "run_times": {"this_property": ["Our DFT code, r²SCAN single point (25 atoms, 32 k-points): 38 s on 4 vCPUs (Intel Xeon Platinum 8259CL).", "Our DFT code, HSE06 single point with band energies (25 atoms, 25 k-points, bands at 4 k-points): 3.2 min on 16 vCPUs (AMD EPYC).", "Our DFT code, r²SCAN single point with band energies (25 atoms, 50 k-points, bands at 4 k-points): 32 s on 4 vCPUs (Intel Xeon 6975P-C).", "Our DFT code, r²SCAN DFPT Γ-point phonons, permittivity and Born charges with their ground state (25 atoms, 32 k-points, further k-points of its own for the field's response): 6.8 min on 4 vCPUs (Intel Xeon 6975P-C).", "pydefect, finite-size charge corrections, 35 runs: 2 to 9 s each on 4 vCPUs, summing to 2.1 min.", "Its runs, timed or not, include those on the perfect crystal, and the semilocal search for the defect's structures."]}}